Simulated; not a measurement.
{"formula": "InAm2NbO7", "space_group": "Imma", "property": "orbital make-up of the electronic states", "method": {"name": "r²SCAN, with Löwdin's projections of the states", "program": "our DFT code", "known_error": "In our tests on 61 crystals, our DFT code and VASP agreed within 0.05 eV on a centre and 1 point on a share nine times in ten, but another choice of orbitals often changes a share by 10 to 60% of itself, and typically moves a centre by 0.1 eV, or by 0.3 for an early metal's d and 0.7 for a metal's p."}, "notes": ["Our DFT code projects the states on free atoms' orbitals, made orthogonal by Löwdin's method, and our own script averages over energy, so counts and shares are approximate.", "A shell's centre is the mean energy of the middle 80% of its filled states, over all its element's atoms, and its marks are the means around their 10% and 90% points. Its count includes its share of the bonds, so a formally empty shell has one too.", "What a shell has below the lowest energy that is counted, as in the 2s bands of N, O and F, is left out, so its count can be short.", "Energies are from the valence-band top, and states are counted down to −12 eV, or −17 for In 5s. A shell may have gaps between its marks, so its centre is a mean and needn't be a level. Weight in a distant band can pull a mark far out, and the centre too.", "In reality the 5f states of Am are much changed by spin–orbit coupling and by correlation, which are left out, so their figures are only a rough guide.", "The shares of the highest filled and the lowest empty state are means over any states that are degenerate with them. Those within 0.3 eV can differ, since a flatter band nearby can outweigh that state.", "The rest of the states lies in shells that aren't named, such as most elements' outer s, or in no orbital, as between the atoms. Most metals' empty p shells aren't projected on, so their neighbours' counts and shares take in part of that weight.", "The d shell of Am is wide enough to take in part of the neighbours' states, so its weight in the filled states can be too high.", "These states are calculated without spin–orbit coupling, which would split In 5p.", "The remaining notes are on the crystal's structure and ground state.", "Nearly all the compounds of Am from which the hull is built are copies of like elements' compounds, so a missing competing phase is likelier than usual.", "A partly filled 5f shell has several states in r²SCAN, and a calculation can end in one that is up to 0.1 eV per atom above the lowest, with another gap and another ranking of the magnetic orders. In our tests against measurement, r²SCAN bound trivalent americium too weakly, by about 0.8 eV for each Am atom, and tetravalent by 0.4. So it can make americium divalent where it really isn't.", "The ground state's moments on americium are the spins alone, without the orbital moments that spin–orbit coupling brings. In trivalent americium, the usual kind, the orbital moment cancels the spin, so americium may really have no moment.", "r²SCAN puts the filled 5f levels of americium too high and the empty ones too low, so the real gap may be much wider than r²SCAN's, as it was by 1.5 to 2 eV in our tests of three dioxides.", "The ground state's two gaps alone don't show whether spin–orbit coupling has inverted the bands.", "r²SCAN can choose the wrong magnetic order, or give one to a crystal that really has none."], "values": {"filled_shells": {"In 5s": {"electrons_per_atom": 0.5, "centre_eV": -6.59, "lower_mark_eV": -7.6, "upper_mark_eV": -3.9}, "In 5p": {"electrons_per_atom": 0.7, "centre_eV": -5.11, "lower_mark_eV": -6.6, "upper_mark_eV": -3.4}, "Am 6d": {"electrons_per_atom": 1.1, "centre_eV": -4.92, "lower_mark_eV": -6.5, "upper_mark_eV": -3.0}, "Am 5f": {"electrons_per_atom": 6.3, "centre_eV": -1.04, "lower_mark_eV": -2.7, "upper_mark_eV": -0.4}, "Nb 4d": {"electrons_per_atom": 2.5, "centre_eV": -5.92, "lower_mark_eV": -7.3, "upper_mark_eV": -4.0}, "O 2p": {"electrons_per_atom": 4.8, "centre_eV": -4.32, "lower_mark_eV": -6.4, "upper_mark_eV": -2.7}}, "shares_within_0.3_eV_of_the_valence_band_top_percent": {"Am 5f": 81, "O 2p": 15, "Am 6d": 2, "Nb 4d": 1, "the rest": 2}, "shares_within_0.3_eV_of_the_conduction_band_bottom_percent": {"Am 5f": 83, "O 2p": 10, "Am 6d": 2, "Nb 4d": 1, "the rest": 3}, "shares_of_the_highest_filled_state_percent": {"Am 5f": 75, "O 2p": 23, "the rest": 2}, "shares_of_the_lowest_empty_state_percent": {"Am 5f": 84, "O 2p": 8, "Am 6d": 4, "In 5p": 1, "the rest": 3}, "other_spins_edge_below_the_valence_band_top_eV": 2.03, "other_spins_edge_above_the_conduction_band_bottom_eV": 1.05, "top_and_bottom_have_opposite_spins": false}, "structure": {"cell": {"a": 7.362, "b": 7.604, "c": 10.609}, "sites": [["In", "4c", 0.25, 0.25, 0.25], ["Am", "4a", 0, 0, 0], ["Am", "4d", 0.25, 0.25, 0.75], ["Nb", "4b", 0, 0, 0.5], ["O", "4e", 0, 0.25, 0.1473], ["O", "4e", 0, 0.25, 0.5582], ["O", "4e", 0, 0.25, 0.8719], ["O", "16j", 0.1991, 0.0283, 0.3758]], "relaxed_in": "r²SCAN", "starting_structure": "a guess, made by putting other elements into another crystal's structure, with its cell estimated from like compounds, by learned potentials and a fit to DFT's volumes"}, "ground_state": {"method": "r²SCAN", "program": "our DFT code", "energy_above_hull_meV_per_atom": 8, "magnetic_order": "ferromagnetic"}, "run_times": {"this_property": ["Our DFT code, r²SCAN single point with density of states (22 atoms, 6×6×6 k-mesh, 11×11×11 k-mesh for the density of states, spin-polarised): 4.2 min on 16 vCPUs (Intel Xeon)."]}}